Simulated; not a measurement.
{"formula": "AgBiSCl2", "space_group": "Cmcm", "property": "lattice thermal conductivity", "of": {"temperature_K": 300}, "method": {"name": "the phonons' Boltzmann equation with three-phonon, four-phonon and isotope scattering, and wave-like tunnelling between branches, on forces from r²SCAN", "program": "The DFT code, phono3py 4.13 and FourPhonon 1.3, with our own scripts for the force constants", "known_error": "In our tests near 300 K, some in PBEsol, crystals that were too anharmonic for this method or had imaginary modes came out at 0.3 to 4 times the measured value."}, "notes": ["Wavevectors q are in the reciprocal axes of the conventional cell. After ≡ comes the shortest equivalent one.", "The vibrations are calculated without spin–orbit coupling, which can shift them with such heavy atoms.", "The remaining notes are on the crystal's structure and ground state.", "r²SCAN puts Cu's and Ag's filled d levels too high, so such a compound's gap is typically 1 to 2 eV too narrow, and can close.", "With spin–orbit coupling a gap in r²SCAN is usually too narrow, so it needn't be nearer the real one than the gap without."], "caution": "Some of these results are doubtful; see the notes after them.", "structure": {"cell": {"a": 4.022, "b": 13.846, "c": 8.741}, "sites": [["Ag", "4a", 0, 0, 0], ["Bi", "4c", 0, 0.2911, 0.25], ["S", "4c", 0, 0.9186, 0.25], ["Cl", "8f", 0, 0.3427, 0.5614]], "relaxed_in": "r²SCAN", "starting_structure": "a measured one from the Crystallography Open Database"}, "values": {"conductivity_W_per_m_K": null}, "ground_state": {"method": "r²SCAN", "program": "dft", "energy_above_hull_meV_per_atom": 0, "magnetic_order": "none"}, "notes_on_the_results": {"notes": ["The conductivity isn't settled, since at 300 K the calculated widths of its phonons are on average 21.5% of their frequencies, counting none as over 100%, and we trust this perturbation theory only up to 8%. Without four-phonon scattering, whose calculated rates are unsure once they are so high, the mean width would be 8.7%. The fitted force constants give no imaginary phonon.", "The solution itself came to 0.44 W/(m K), as a mean over directions. That and the figures below may be far off, and count as no values. In our tests, crystals that were too anharmonic mostly came out at 0.4 to 0.9 times their measured conductivities, but CuI at 4 times. The force constants were fitted to the forces in 128 randomly displaced supercells, with Born charges found by perturbation theory with r²SCAN.", "By direction, the solution came to 0.46 W/(m K) along a, 0.23 along b and 0.62 along c.", "The heat capacity is 1.62 MJ/(m³ K). In displacements as large as classical thermal motion's, the cubic forces are 21% of the harmonic ones. The strongest bonds set that figure, which says little of a loosely held atom. Over all the modes, most of which carry little heat, the phonons' widths are on average 21.5% of their frequencies, and would be 8.7% without four-phonon scattering. Four-phonon collisions make 39% of the scattering of those that carry the heat.", "Half of the heat is carried by phonons below 88 cm⁻¹, and nine tenths below 250, in a spectrum that reaches 311. Half is carried by free paths of over 0.67 nm, in modes that hold 8.5% of the heat capacity. Half is carried by phonons that are faster than 1.4 km/s, and half by those that live longer than 0.53 ps. These medians follow whichever modes still carry the heat, so more scattering can raise them. Those figures are of the mean over directions. In the worst one, half of the heat is carried by modes that hold 0.81% of the heat capacity, and the carriers' velocities have a median component that way of 0.89 km/s, and their lifetimes a median of 0.66 ps. In the best, those are 4.1%, 1.4 km/s and 0.52 ps.", "By frequency, in steps of 50 cm⁻¹ from zero, the shares of the heat are 31, 23, 15, 11, 11 and 10%, with 1% above 300. By branch, counted from the lowest at each wavevector, the first 6 carry 6, 12, 3, 2, 3 and 3%, and the other 24 together 71%.", "These are the 8 modes with the largest shares of the heat on this mesh of 910 wavevectors, each with its number of equivalent wavevectors, its frequency, speed and lifetime, and their joint share: branch 2 at q = (0, 0, 1/7), ×2, 10 cm⁻¹, 1.8 km/s, 32 ps, 3.2%; branch 1 at q = (0, 0, 1/7), ×2, 8 cm⁻¹, 1.5 km/s, 25 ps, 1.7%; branch 2 at q = (0, 1/5, 1/7), ×4, 11 cm⁻¹, 1.5 km/s, 15 ps, 1.7%; branch 2 at q = (0, 1/5, 0), ×2, 9 cm⁻¹, 1.8 km/s, 12 ps, 1.0%; branch 1 at q = (0, 1/5, 1/7), ×4, 11 cm⁻¹, 1.4 km/s, 8.4 ps, 0.8%; branch 2 at q = (1/13, 0, 1/7), ×4, 15 cm⁻¹, 1.4 km/s, 8.1 ps, 0.8%; branch 2 at q = (1/13, 0, 0), ×2, 11 cm⁻¹, 1.7 km/s, 6.4 ps, 0.7%; branch 2 at q = (0, 0, 2/7), ×2, 20 cm⁻¹, 1.9 km/s, 8.2 ps, 0.6%. The modes nearest Γ also stand for the longer waves that the mesh misses, so their shares, and those of the lowest frequencies, depend on the mesh. The four-phonon rates are sampled at random, so the lifetime and share of a mode that is scattered mostly that way can be far off.", "It would be 73% higher without four-phonon scattering, the same with one isotope of each element, and 1% higher by relaxation times. Tunnelling between modes gives 51% of it, or 0.23 W/(m K), which is left out of the shares of the heat above. Our own correction for the longest sound waves, which phono3py's mesh samples poorly, gives 2% of the conductivity. In grains of 100 nm, whose walls scatter every phonon, it is 0.43 W/(m K), or 98% as much. That includes 0.23 W/(m K) of tunnelling, which was calculated again with the walls' scattering added to the modes' widths. Of the heat in those grains, tunnelling aside, half is carried below 94 cm⁻¹ and nine tenths below 252, and the lowest three branches carry 18%. With tunnelling, the conductivity within such a grain is 0.45 W/(m K) along a, 0.23 along b and 0.60 along c. Tunnelling isn't calculated again for the mean values without four-phonon scattering and with one isotope of each element, but is held at 0.23 W/(m K).", "By the fitted force constants, the lowest optical mode at Γ is 13 cm⁻¹, with 60% of its kinetic energy on Ag and 31% on Bi; and the lowest mode of the waves that double the cell, at the zone-boundary point q = (1, 0, 0) ≡ (0, 1, 0), is 19 cm⁻¹, with 89% of its kinetic energy on Ag. Under 40 cm⁻¹ the fit can be off by tens of cm⁻¹, and can hide a weak instability. A mode can be low because its atoms are heavy, so these shares needn't show which atom is held most loosely.", "At 300 K its phonons are strongly damped. Heat then also shifts their frequencies, which is left out, and can change the value by a third or more.", "In its harmonic spectrum, by frozen waves, a mode at Γ or on the zone's boundary is too soft, beside the calculation's noise, to be sure of its frequency or that it's real."]}, "run_times": {"this_property": ["Drawing of randomly displaced supercells: 1 s on 4 vCPUs (AMD EPYC).", "r²SCAN single point, 88 runs: from 9 s (40 atoms, 8 k-points) to 31 s (50 atoms, 24 k-points) on 16 vCPUs (AMD EPYC), summing to 19 min.", "r²SCAN single point, 44 runs: from 17 s (30 atoms, 2×2×2 k-mesh) to 30 s (30 atoms, 12 k-points) on 4 vCPUs (AMD EPYC), summing to 17 min.", "r²SCAN DFPT permittivity and Born charges with their ground state (10 atoms, 120 k-points, further k-points of its own for the field's response): 34 s on 16 vCPUs (AMD EPYC).", "phono3py and FourPhonon, phonon Boltzmann transport with three-phonon scattering and randomly sampled four-phonon processes, after a fit of force constants to given forces (10 atoms, 910 three-phonon q-points): 3.9 min on 16 vCPUs (Intel Xeon).", "Together these used 7.3 vCPU-hours."]}}